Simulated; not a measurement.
{"formula": "Y2Si2O7", "space_group": "C2/m", "property": "dielectric response", "method": {"name": "r²SCAN perturbation theory, at 0 K", "program": "dft", "known_error": "In our tests against measurements, in r²SCAN, electronic permittivities of main-group and closed-shell compounds were typically 4% too high (65 crystals), and static ones under 20 were 4% off (85, mostly measured at room temperature)."}, "notes": ["The indices and the reflectance, at normal incidence, hold well below the gap and above the vibrations, and the polarisability is by Clausius and Mossotti's relation. A single permittivity is a mean over directions, and the single index and the reflectance follow from the mean electronic permittivity. The principal indices are listed lowest first, and the birefringence is their spread.", "Tensors have x along a and y in the plane of a and b, and a Born tensor is that of the atom at its site's listed position, with a row for each direction of the field. An element's sites are numbered in the structure's order.", "The listed frequencies are harmonic, at Γ and transverse, with each degenerate set given once. Stability away from Γ wasn't calculated.", "The remaining notes are on the crystal's structure and ground state.", "The gap in r²SCAN is typically 20 to 30% too narrow, by our tests."], "values": {"static_permittivity": 8.68, "electronic_permittivity": 3.06, "ionic_permittivity": 5.62, "refractive_index": 1.75, "principal_refractive_indices": [1.712, 1.759, 1.774], "birefringence": 0.063, "reflectance_below_the_gap": 0.074, "electronic_polarisability_Å3_per_formula_unit": 13.9, "static_permittivity_tensor": [[9.27, 0, -0.38], [0, 8.58, 0], [-0.38, 0, 8.19]], "electronic_permittivity_tensor": [[3.14, 0, 0.05], [0, 3.09, 0], [0.05, 0, 2.94]], "born_charges_e": [{"site": "Y", "mean": 3.71, "tensor": [[3.98, 0, 0.15], [0, 3.88, 0], [0.17, 0, 3.28]]}, {"site": "Si", "mean": 3.47, "tensor": [[3.54, 0, -0.03], [0, 3.27, 0], [-0.09, 0, 3.6]]}, {"site": "O1", "mean": -1.98, "tensor": [[-3.28, 0, 0.56], [0, -1.23, 0], [0.51, 0, -1.43]]}, {"site": "O2", "mean": -2.09, "tensor": [[-1.67, 0, -0.65], [0, -2.08, 0], [-0.58, 0, -2.52]]}, {"site": "O3", "mean": -2.05, "tensor": [[-2.11, 0.1, 0.13], [0.19, -2.23, 0.72], [0.12, 0.7, -1.82]]}], "infrared_active_frequencies_cm-1": [139, 163, 220, 226, 267, 318, 378, 471, 489, 491, 552, 842, 883, 909, 1081], "permittivity_that_each_adds": [0.4, 0.23, 0.17, 1.27, 0.98, 0.84, 0.1, 0.26, 0.48, 0.08, 0.06, 0.1, 0.28, 0.3, 0.09], "other_optical_frequencies_cm-1": [111, 183, 193, 219, 282, 352, 363, 399, 415, 480, 517, 659, 914, 916, 946], "highest_polar_longitudinal_frequency_cm-1": 1146}, "measured": ["Measured on Y2Si2O7 (phase not stated): refractive index 1.738 (at 589 nm, middle principal value).", "Measured on Y2Si2O7 (phase not stated): refractive index 1.744 (at 589 nm, greatest principal value)."], "structure": {"cell": {"a": 6.884, "b": 8.992, "c": 4.733, "beta": 101.81}, "sites": [["Y", "4g", 0, 0.3066, 0], ["Si", "4i", 0.2178, 0, 0.4127], ["O", "2c", 0, 0, 0.5], ["O", "4i", 0.3798, 0, 0.7143], ["O", "8j", 0.2357, 0.1489, 0.2224]], "relaxed_in": "r²SCAN", "starting_structure": "a measured one from the Crystallography Open Database"}, "ground_state": {"method": "r²SCAN", "program": "dft", "energy_above_hull_meV_per_atom": 0, "magnetic_order": "none"}, "notes_on_the_results": {"notes": ["Of the 5.62 that the ions add to the mean permittivity, 1.27 comes from the vibration at 226 cm⁻¹ (kinetic energy 47% Y, 38% O and 16% Si), 0.98 from that at 267 cm⁻¹ (49% O, 37% Y and 14% Si) and 0.84 from that at 318 cm⁻¹ (60% O and 30% Y). The lowest vibration that adds 0.1 or more is at 139 cm⁻¹ (84% O and 13% Y), and adds 0.40. The polar vibrations' mean frequency, weighted by what each adds and taken over inverse squares, is 258 cm⁻¹.", "The lowest optical vibration's kinetic energy is 91% Y, and the highest one's 87% O and 13% Si.", "The structure's symmetry forbids piezoelectricity."]}, "run_times": {"this_property": ["r²SCAN DFPT Γ-point phonons, permittivity and Born charges with their ground state (11 atoms, 75 k-points): 2.1 min on 16 vCPUs (AMD EPYC)."]}}